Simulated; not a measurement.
{"formula": "Fe2Rh3", "space_group": "C2/m", "property": "altermagnetism and spin splitting", "method": {"name": "r²SCAN", "program": "dft", "known_error": "Its classing of a given order agreed with a second analysis for all 137 antiferromagnets in our tests, so it is as sure as the calculated order and structure."}, "notes": ["The remaining notes are on the crystal's structure and ground state.", "r²SCAN puts the magnetic metals Cr, Fe and Co too low in energy beside many of their compounds, so one that has been made can seem unstable, most of all where that element is among its competing phases.", "r²SCAN can give a metal moments that are too large, or that the real one lacks, and can choose the wrong order."], "values": {"is_altermagnet": false, "largest_spin_moment_within_a_sphere_μB": 3.24}, "structure": {"cell": {"a": 8.87, "b": 2.705, "c": 6.376, "beta": 119.22}, "sites": [["Fe", "4i", 0.4052, 0, 0.6053], ["Rh", "2a", 0, 0, 0], ["Rh", "4i", 0.2015, 0, 0.7861]], "relaxed_in": "r²SCAN", "starting_structure": "a calculated one from the Alexandria database"}, "ground_state": {"method": "r²SCAN", "program": "dft", "energy_above_hull_meV_per_atom": 120, "magnetic_order": "antiferromagnetic"}, "notes_on_the_results": {"notes": ["In the calculated order, spins are parallel out to 3.76 Å, and opposed in all of the Fe–Fe pairs at 4.46 Å and in none at 4.64 Å. The real crystal's pattern can be another.", "It isn't an altermagnet, since a translation takes one spin's atoms to the other's, which makes the two spins' bands the same at every k-point. None of the orders that were searched is one."]}}